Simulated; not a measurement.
{"material": "amorphous SiO₂/largely crystalline HfO₂ with an oxide layer of 75% Mg and 25% Sr", "family": "dipole layers between amorphous silica and largely crystalline hafnia", "design": {"dopant": "Sr", "codopant": "Mg", "share": 75}, "added_cations_1e14_per_cm2": {"Mg": 5.44, "Sr": 1.81}, "method": "Learned potentials made this structure. NEP89 quenched the two films, and PET-MAD relaxed them, and then, with every mass set to 25 u, melted the middle of the stack at 5000 K, held it at 3200 K for 4.5 ps, cooled it to 1400 K in 9 ps and then to 100 K, and relaxed it. r²SCAN at 500 eV (PAW, Γ point, dipole correction) then relaxed it for up to 12 steps, towards 0.12 eV/Å. Atoms tagged 0 stayed where the potentials put them, and those tagged 2 moved as one body. The undoped stacks' and crystalline oxides' values were calculated beforehand in the DFT code, with the same PAW files. A threshold shift is the vacuum step of a blank, which is the same stack with a layer of HfO₂, less this stack's.", "check_against_measurements": "This method missed its check: for six elements, differences between mean shifts were 0.32 V off, where 0.25 was allowed and predicting no change gives 0.44. That supports a large change's direction, and not its size. The other quantities are unchecked. Measured with Sr alone, in other stacks: the most negative of five caps of unknown dose (Kirsch et al., Applied Physics Letters, 2008), whose shifts were 0.25 to 0.6 V in size (Sivasubramani et al., VLSI Symposium 2007).", "limits": "There is no silicon channel, gate metal or fixed charge, and the layer was put at the interface by hand. The potentials have no explicit long-range electrostatics. PET-MAD's energies favour large dipoles more than r²SCAN's do, so it probably exaggerates differences between layers. The slab's free faces can set its gap. The melt's height is fixed by an assumed volume for each oxide, which the added thickness mostly repeats.", "note": "This is one small glass. Its step scatters from glass to glass by 0.6 to 1.2 V, depending on the layer, so only the mean of many is a prediction. A state's shares are as the DFT code divides it among the atoms, and another division would give other shares.", "zero_of_the_shifts": "The blank only adds HfO₂ to HfO₂, which should shift nothing, yet its vacuum step lies 0.26 ± 0.05 V from that of the stack with no layer, for an unknown cause. So the zero of these shifts is unsure by about that much, and those from the blank were mostly more negative than the measured ones.", "threshold_shift_of_all_cells_V": {"mean": -0.595, "standard_error": 0.08, "cells": 128, "mean_from_the_stack_with_no_layer": -0.33}, "r2SCAN": {"vacuum_step_hafnia_less_silica_eV": -1.053, "slab_gap_eV": 3.834, "highest_filled_state_shares": {"O": 0.93, "Si": 0.0, "Hf": 0.05, "Sr": 0.0, "Mg": 0.01}, "lowest_empty_state_shares": {"O": 0.38, "Si": 0.0, "Hf": 0.61, "Sr": 0.0, "Mg": 0.0}, "threshold_shift_V": -0.497, "largest_force_left_eV_per_angstrom": 0.06, "dopants": {"Mg": {"effective_coordination_number": 4.04, "oxygen_bond_angstrom": 2.01, "share_of_its_oxygens_on_Si": 0.38, "share_of_its_oxygens_on_Hf": 0.71}, "Sr": {"effective_coordination_number": 6.02, "oxygen_bond_angstrom": 2.521, "share_of_its_oxygens_on_Si": 0.75, "share_of_its_oxygens_on_Hf": 0.58}}, "Si_O_Si_bridges": 40, "oxygens_on_one_Si": 16, "O_O_bonds": 0}, "structure_from_the_learned_potentials": {"cell_angstrom": [10.5, 10.5, 28.0], "elements": "O O Si O O O O O O O Si O O O Si Si O O Si Si O O Si Si O O Si O Si Si O Si Si Si Si Si O Si Si O Si O Si O O O O O Si O O O O O O Si O O O O O O O Si O O Si O O O O O Hf O O Hf O O O O O Hf Hf Hf O Hf O O O O Hf O O O Hf O O Hf Hf O O O O O O O Hf O O O Hf Hf Hf O O O O O O O O Hf O O O Hf Hf Hf O Hf O Hf O O Hf O O O O Hf Hf Hf O O O Sr O Mg Mg O Mg O O O Sr Mg Mg O Mg O", "tags": "0101110100101101000010010111110001110000000001010000111101111101111110002112122122111122222122111122112112122111211221212211211212222112112212211111111111111111", "positions_angstrom": [[8.918, 8.432, 8.336], [2.068, 8.606, 11.485], [9.775, 1.052, 7.102], [7.939, 10.079, 10.012], [9.598, 8.329, 10.976], [1.044, 0.354, 10.891], [4.837, 8.443, 7.934], [9.396, 4.687, 16.628], [6.283, 1.078, 8.55], [0.777, 1.049, 6.515], [5.973, 6.835, 11.254], [5.702, 6.305, 5.506], [2.678, 8.356, 13.936], [4.978, 6.598, 9.966], [7.134, 6.383, 6.378], [9.579, 8.431, 12.606], [3.78, 4.45, 5.251], [2.109, 9.531, 5.39], [1.842, 8.138, 6.232], [5.511, 2.351, 7.904], [5.31, 7.784, 12.425], [2.535, 3.349, 7.204], [4.111, 5.93, 5.902], [8.706, 3.322, 10.378], [6.579, 3.515, 7.682], [0.255, 7.169, 13.015], [0.462, 1.444, 9.856], [1.308, 3.96, 12.055], [1.445, 8.391, 12.955], [8.417, 8.549, 9.881], [4.159, 5.885, 7.525], [8.142, 3.76, 7.404], [2.794, 3.078, 8.774], [8.986, 3.893, 15.206], [2.75, 4.363, 11.399], [7.18, 4.262, 12.804], [8.94, 2.442, 6.803], [2.239, 0.499, 6.088], [9.228, 8.556, 6.746], [8.087, 7.658, 5.976], [5.133, 6.892, 8.369], [8.111, 5.044, 6.378], [3.501, 2.99, 5.94], [4.367, 2.756, 8.973], [4.866, 2.257, 6.43], [0.227, 9.515, 13.151], [2.849, 6.98, 5.583], [7.569, 2.192, 10.388], [3.508, 9.333, 8.264], [3.264, 0.193, 7.37], [6.653, 6.576, 7.92], [2.259, 8.384, 7.8], [7.218, 7.622, 10.51], [3.873, 3.331, 11.739], [10.122, 2.554, 10.666], [2.537, 10.12, 11.107], [0.204, 7.961, 6.288], [2.515, 4.371, 9.753], [5.87, 0.404, 11.205], [6.313, 5.485, 12.1], [3.251, 0.456, 12.284], [8.143, 8.725, 13.202], [8.663, 4.085, 8.914], [6.882, 0.788, 10.03], [3.433, 9.871, 9.775], [8.427, 4.199, 11.7], [3.805, 3.869, 15.334], [1.814, 1.904, 9.165], [6.412, 2.865, 13.062], [9.102, 10.183, 6.493], [2.8, 1.732, 5.158], [9.939, 0.973, 8.722], [10.277, 8.087, 22.416], [5.068, 2.926, 18.933], [3.023, 7.384, 17.841], [6.777, 2.839, 22.418], [2.803, 2.269, 17.922], [1.53, 4.132, 22.79], [3.277, 1.364, 21.029], [7.361, 10.064, 16.942], [10.275, 9.338, 20.832], [3.277, 2.838, 22.416], [1.263, 5.13, 13.704], [10.147, 9.025, 18.651], [5.109, 0.063, 19.146], [4.059, 6.748, 13.951], [8.527, 1.693, 22.842], [3.277, 6.615, 21.03], [6.778, 6.614, 21.03], [8.526, 9.382, 22.79], [8.527, 5.502, 21.318], [10.141, 10.29, 17.129], [10.278, 6.616, 21.026], [1.526, 1.691, 22.84], [1.448, 0.882, 17.154], [6.61, 1.923, 16.972], [2.198, 6.204, 15.091], [10.012, 3.923, 18.69], [3.277, 8.088, 22.417], [5.027, 1.692, 22.842], [4.765, 5.469, 19.174], [4.73, 4.964, 14.576], [10.276, 1.365, 21.03], [3.478, 10.351, 17.146], [2.924, 5.769, 12.352], [5.028, 6.942, 22.842], [4.957, 6.459, 17.24], [6.776, 9.337, 20.834], [10.276, 4.089, 20.836], [5.363, 8.091, 18.388], [6.893, 9.339, 18.702], [8.558, 1.317, 17.381], [6.778, 8.087, 22.417], [1.554, 10.006, 18.992], [8.358, 2.77, 18.757], [5.023, 4.132, 22.791], [8.524, 4.134, 22.792], [3.642, 4.707, 16.822], [6.777, 1.365, 21.03], [4.926, 7.587, 15.52], [8.529, 6.941, 22.842], [5.027, 0.251, 21.317], [8.658, 5.318, 19.204], [6.19, 0.02, 14.236], [3.277, 4.088, 20.832], [3.348, 4.037, 18.768], [4.795, 1.528, 17.62], [1.526, 0.252, 21.315], [8.067, 7.542, 15.847], [5.027, 5.502, 21.318], [5.026, 9.382, 22.79], [8.526, 0.253, 21.317], [6.777, 4.087, 20.834], [1.434, 4.902, 18.871], [3.488, 9.081, 18.682], [1.525, 9.382, 22.788], [6.693, 5.517, 17.361], [8.572, 2.338, 15.462], [3.277, 9.336, 20.833], [10.277, 2.838, 22.418], [8.521, 6.506, 17.322], [1.526, 5.502, 21.318], [1.526, 6.942, 22.842], [8.34, 7.982, 18.788], [10.301, 3.938, 14.291], [0.971, 1.801, 13.281], [2.42, 3.626, 14.546], [6.767, 4.035, 18.814], [7.324, 9.137, 15.173], [0.036, 7.325, 17.648], [1.625, 6.363, 17.029], [4.524, 2.412, 15.591], [7.835, 4.632, 14.28], [1.685, 0.822, 15.286], [3.804, 10.274, 14.736], [4.905, 1.855, 12.094], [6.408, 9.547, 12.541], [8.579, 0.063, 19.207], [6.541, 1.926, 14.892], [0.046, 2.3, 17.574]]}, "structure_after_r2SCAN": {"cell_angstrom": [10.5, 10.5, 28.0], "elements": "O O Si O O O O O O O Si O O O Si Si O O Si Si O O Si Si O O Si O Si Si O Si Si Si Si Si O Si Si O Si O Si O O O O O Si O O O O O O Si O O O O O O O Si O O Si O O O O O Hf O O Hf O O O O O Hf Hf Hf O Hf O O O O Hf O O O Hf O O Hf Hf O O O O O O O Hf O O O Hf Hf Hf O O O O O O O O Hf O O O Hf Hf Hf O Hf O Hf O O Hf O O O O Hf Hf Hf O O O Sr O Mg Mg O Mg O O O Sr Mg Mg O Mg O", "tags": "0101110100101101000010010111110001110000000001010000111101111101111110002112122122111122222122111122112112122111211221212211211212222112112212211111111111111111", "positions_angstrom": [[8.918, 8.432, 8.336], [2.04, 8.616, 11.485], [9.775, 1.052, 7.102], [7.945, 10.092, 10.035], [9.583, 8.284, 10.942], [0.991, 0.323, 10.861], [4.837, 8.443, 7.934], [9.397, 4.656, 16.476], [6.283, 1.078, 8.55], [0.777, 1.049, 6.515], [5.938, 6.872, 11.219], [5.702, 6.305, 5.506], [2.618, 8.37, 13.924], [4.946, 6.585, 9.949], [7.134, 6.383, 6.378], [9.529, 8.401, 12.57], [3.78, 4.45, 5.251], [2.109, 9.531, 5.39], [1.842, 8.138, 6.232], [5.511, 2.351, 7.904], [5.249, 7.841, 12.345], [2.535, 3.349, 7.204], [4.111, 5.93, 5.902], [8.693, 3.332, 10.373], [6.579, 3.515, 7.682], [0.213, 7.158, 12.987], [0.446, 1.454, 9.857], [1.345, 3.941, 11.958], [1.387, 8.395, 12.943], [8.403, 8.557, 9.868], [4.159, 5.885, 7.525], [8.142, 3.76, 7.404], [2.794, 3.078, 8.774], [8.963, 3.876, 15.069], [2.765, 4.413, 11.306], [7.132, 4.295, 12.751], [8.94, 2.442, 6.803], [2.239, 0.499, 6.088], [9.228, 8.556, 6.746], [8.087, 7.658, 5.976], [5.133, 6.892, 8.369], [8.111, 5.044, 6.378], [3.501, 2.99, 5.94], [4.367, 2.756, 8.973], [4.866, 2.257, 6.43], [0.159, 9.505, 13.114], [2.849, 6.98, 5.583], [7.569, 2.195, 10.384], [3.508, 9.333, 8.264], [3.264, 0.193, 7.37], [6.653, 6.576, 7.92], [2.259, 8.384, 7.8], [7.169, 7.658, 10.465], [3.938, 3.432, 11.62], [10.102, 2.554, 10.677], [2.495, 10.124, 11.082], [0.204, 7.961, 6.288], [2.5, 4.418, 9.67], [5.824, 0.434, 11.154], [6.289, 5.543, 12.079], [3.203, 0.514, 12.219], [8.078, 8.704, 13.113], [8.663, 4.085, 8.914], [6.881, 0.797, 10.022], [3.412, 9.862, 9.771], [8.386, 4.245, 11.658], [3.777, 3.848, 15.186], [1.819, 1.916, 9.205], [6.384, 2.888, 12.976], [9.102, 10.183, 6.493], [2.8, 1.732, 5.158], [9.939, 0.973, 8.722], [10.24, 8.048, 22.232], [5.031, 2.887, 18.773], [2.993, 7.359, 17.668], [6.739, 2.8, 22.234], [2.781, 2.243, 17.734], [1.492, 4.094, 22.606], [3.239, 1.325, 20.845], [7.288, 10.06, 16.78], [10.238, 9.3, 20.648], [3.24, 2.799, 22.232], [1.244, 5.117, 13.588], [10.1, 8.996, 18.472], [5.074, 0.036, 18.974], [4.016, 6.764, 13.858], [8.49, 1.655, 22.658], [3.239, 6.576, 20.846], [6.741, 6.575, 20.846], [8.488, 9.344, 22.606], [8.49, 5.463, 21.134], [10.095, 10.255, 16.953], [10.24, 6.578, 20.842], [1.488, 1.653, 22.656], [1.419, 0.842, 17.008], [6.595, 1.946, 16.822], [2.191, 6.179, 14.97], [9.988, 3.895, 18.524], [3.24, 8.049, 22.233], [4.989, 1.653, 22.658], [4.732, 5.435, 18.997], [4.68, 4.961, 14.424], [10.239, 1.326, 20.846], [3.453, 10.325, 16.982], [2.885, 5.821, 12.246], [4.99, 6.903, 22.658], [4.936, 6.424, 17.09], [6.739, 9.299, 20.65], [10.239, 4.05, 20.652], [5.328, 8.059, 18.223], [6.848, 9.311, 18.532], [8.532, 1.296, 17.231], [6.741, 8.048, 22.233], [1.516, 9.967, 18.807], [8.339, 2.743, 18.599], [4.985, 4.094, 22.607], [8.486, 4.095, 22.608], [3.636, 4.672, 16.671], [6.74, 1.326, 20.846], [4.951, 7.597, 15.385], [8.492, 6.903, 22.658], [4.989, 0.213, 21.133], [8.628, 5.285, 19.028], [6.156, 0.029, 14.119], [3.239, 4.049, 20.648], [3.313, 3.993, 18.597], [4.781, 1.501, 17.456], [1.488, 0.214, 21.131], [8.065, 7.526, 15.687], [4.989, 5.464, 21.134], [4.989, 9.343, 22.606], [8.488, 0.214, 21.133], [6.739, 4.048, 20.65], [1.409, 4.882, 18.711], [3.462, 9.048, 18.506], [1.488, 9.344, 22.604], [6.67, 5.487, 17.187], [8.577, 2.311, 15.297], [3.24, 9.298, 20.649], [10.24, 2.799, 22.234], [8.497, 6.478, 17.154], [1.489, 5.464, 21.134], [1.488, 6.903, 22.658], [8.292, 7.955, 18.598], [10.239, 3.95, 14.106], [0.866, 1.799, 13.21], [2.371, 3.603, 14.439], [6.74, 3.991, 18.631], [7.218, 9.082, 15.051], [0.005, 7.298, 17.494], [1.588, 6.336, 16.897], [4.5, 2.391, 15.423], [7.78, 4.648, 14.228], [1.644, 0.79, 15.146], [3.781, 10.308, 14.592], [4.864, 1.897, 12.029], [6.376, 9.564, 12.44], [8.536, 0.037, 19.026], [6.532, 1.915, 14.762], [0.024, 2.263, 17.426]]}, "run_times": ["melt and quench of 2 cells with the learned potential PET-MAD, 64 runs (160 atoms): 2,382 to 5,599 s each on 4 vCPUs (AMD EPYC, Intel Xeon).", "r²SCAN relaxation, 128 runs (160 atoms): 110 to 929 s each on 16 vCPUs (AMD EPYC, Intel Xeon).", "HSE06 single point, 4 runs (160 atoms): 426 to 671 s each on 16 vCPUs (AMD EPYC)."]}